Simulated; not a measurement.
{"formula": "Y(SeO3)F", "space_group": "P2_1/m", "property": "point defect", "of": {"defect": "Zr on Y's site"}, "method": {"name": "HSE06 supercell at one k-point, with the atoms held where r²SCAN left them after a search in PBEsol, and corrected for its size", "program": "VASP 6.6.1, with our DFT code for the band gap and the permittivities, and pydefect 0.10.1 for the correction", "known_error": "Twenty donors' levels were 0.13 eV from measured ones on average, but the eight deeper than 0.1 eV were 0.3 off and the worst 1.2."}, "notes": ["Charges from +1 to −1 were calculated, in a supercell of 48 atoms whose images lie 9.6 Å apart. There, at one mean-value k-point, away from Γ, VASP relaxed eleven defect structures with PBEsol, and then, with r²SCAN, the best at each charge that the defect held. A relaxation stops, often at its first step in the second functional, once it is predicted to gain under 4 meV more in the first or 8 meV in the second, and that gain is counted. One that runs out of steps may have up to 50 meV left. The size correction (after Kumagai and Oba) uses a static permittivity of 4.9 to 10.1 by axis.", "Where Zr has a partly filled d or f shell, its levels are less sure, since its structures and spins come from semilocal functionals, and a hybrid too can misplace such a shell.", "Only the nearest neighbours are listed, so longer bonds may be left out.", "The remaining notes are on the crystal's structure and ground state.", "A real form can lie above another if it is made at high pressure or temperature. DFT can also misrank two forms, as r²SCAN puts rutile above anatase, and hcp Co above bcc.", "The gap in r²SCAN is typically 20 to 30% too narrow, by our tests."], "caution": "Some of these results are doubtful; see the notes after them.", "structure": {"cell": {"a": 4.387, "b": 7.013, "c": 6.562, "beta": 95.62}, "sites": [["Y", "2e", 0.0397, 0.25, 0.1326], ["Se", "2e", 0.8175, 0.25, 0.6486], ["O", "2e", 0.0777, 0.25, 0.4796], ["O", "4f", 0.0564, 0.574, 0.1806], ["F", "2e", 0.5392, 0.25, 0.1412]], "relaxed_in": "r²SCAN", "starting_structure": "a calculated one from the Materials Project"}, "values": {"host_band_gap_eV": 5.5, "stable_charges": [1, 0, -1], "transition_levels": [{"charges": "+1/0", "above_valence_band_eV": 3.73, "below_conduction_band_eV": 1.76}, {"charges": "0/-1", "above_valence_band_eV": 3.74, "below_conduction_band_eV": 1.76}]}, "ground_state": {"method": "r²SCAN", "program": "our DFT code", "energy_above_hull_meV_per_atom": 11, "magnetic_order": "none"}, "notes_on_the_results": {"notes": ["VASP then ran HSE06 on three of the defect's structures and on the perfect cell, with the atoms held. Those are the states that were stable in r²SCAN or might become so, with any other spin that lay lowest in PBEsol but that neither of the two could hold, and the hybrid hasn't tested any other charge. The valence-band top is the perfect cell's highest level, moved by r²SCAN's step from its k-point to the true top, and the gap of 5.5 eV is HSE06's by our DFT code.", "As the Fermi level rises through the gap, the defect's charge goes from +1 to 0, then −1. (+1/0) lies 3.73 eV above the valence-band top and 1.76 eV below the conduction-band bottom. (0/−1) lies 3.74 eV above the valence-band top and 1.76 eV below the conduction-band bottom.", "Counting from the valence-band top, the study from r²SCAN's energies, in the same gap, has (+1/0) at 3.55 eV; (0/−1) at 3.64 eV.", "At a charge of +1, it has 2 F at 2.05 Å and 5 O at 2.12 to 2.27 Å, where Y had 2 F at 2.19 Å and 5 O at 2.27 to 2.40 Å. At a charge of 0, with one unpaired electron and 59% of the atoms' spin on one Se, it has 5 O at 1.96 to 2.32 Å and 2 F at 2.09 Å, where Y had 2 F at 2.19 Å and 5 O at 2.27 to 2.40 Å. At a charge of −1, it has 5 O at 1.88 to 2.38 Å and 2 F at 2.10 to 2.13 Å, where Y had 2 F at 2.19 Å and 5 O at 2.27 to 2.40 Å, and lies 0.3 Å off the site, and one Se atom has moved 0.9 Å off its site.", "The charge 0 is stable by only 0.01 eV, which is within this method's error, so it may not be stable at all. HSE06 often makes so wide a gap too narrow, by a few tenths of an eV or, in the widest, by over 2 eV, so levels may lie further from one edge or both than is given, and one just inside the true gap may be missed.", "The remaining notes are on the crystal's structure and ground state.", "Another structure of this formula, one from the Materials Project in space group P2_1/c, lies 7 meV per atom below the crystal."]}, "run_times": {"this_property": ["Our DFT code, r²SCAN single point (12 atoms, 48 k-points): 6 s on 4 vCPUs (Intel Xeon 6975P-C).", "Our DFT code, HSE06 single point with band energies (12 atoms, 24 k-points, bands at 3 k-points): 42 s on 16 vCPUs (Intel Xeon).", "Our DFT code, r²SCAN single point with band energies (12 atoms, 84 k-points, bands at 4 k-points): 10 s on 4 vCPUs (Intel Xeon 6975P-C).", "Our DFT code, r²SCAN DFPT Γ-point phonons, permittivity and Born charges with their ground state (12 atoms, 48 k-points, further k-points of its own for the field's response): 40 s on 4 vCPUs (AMD EPYC 9R45).", "pydefect, finite-size charge corrections, 12 runs: 2 to 3 s each on 4 vCPUs, summing to 26 s.", "Its runs, timed or not, include those on the perfect crystal, and the semilocal search for the defect's structures."]}}